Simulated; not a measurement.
{"material": "K(110) on Si-ended RuSi(111) (caesium chloride structure)", "family": "metal films on silicides and a germanide", "design": {"metal": "K(110)", "substrate": "RuSi(111):Si"}, "interface": "K(110) on Si-ended RuSi(111) (caesium chloride structure)", "metal_structure": "bcc", "model": "A clean film on a clean face, at 0 K. It is strained to a common cell with at least six of its atoms to a layer, and never to a smaller one or a multiple of that, even where the two lattices match, so it usually meets the face at many different sites. The work of adhesion is the work to part them, or twice the metal's surface energy if that is less. The contact angle follows from it by the Young–Dupré equation.", "method": "r²SCAN+rVV10 with PAW at 450 eV, in the DFT code. The learned potential PET-MAD searched for the face's reconstruction and the film's placing, and DFT relaxed the lowest that it found, with the ceramic's lower half held and the film's outer layers rigid. There is no dipole correction. Each material's crystal and surface energy, and an insulator's band edges, were calculated once beforehand, and aren't among this design's timed runs.", "check_against_measurements": {"summary": "No measurement of wetting was found for these crystals, so the values are unchecked. On insulating oxides and halides, the same method's changes were 0.73 J/m² off, against 0.84 for predicting none.", "properties": {}}, "warnings": ["This face's ending names its highest atoms, or an ionic crystal's highest cation, which needn't make up its whole outer plane."], "caution": "Some of these results are doubtful; see the notes after them.", "work_of_adhesion_J_per_m2": 0.26, "work_to_part_J_per_m2": 1.29, "work_to_part_before_sides_relax_J_per_m2": 1.45, "work_to_part_by_PET_MAD_J_per_m2": 1.13, "given_back_as_sides_relax_J_per_m2": {"film": 0.07, "ceramic": 0.09}, "contact_angle_degrees": 0, "metal_surface_energy_J_per_m2": 0.13, "ceramic_surface_energy_mean_of_both_faces_J_per_m2": 2.55, "first_layer_above_highest_ceramic_atom_angstrom": 2.31, "first_layer_to_nearest_ceramic_atom": {"K–Ru": {"least_angstrom": 3.64, "mean_angstrom": 3.74, "film_atoms": 6, "film_atoms_near_the_least": 6, "near_means_within_angstrom": 0.35}, "K–Si": {"least_angstrom": 3.16, "mean_angstrom": 3.23, "film_atoms": 6, "film_atoms_near_the_least": 6, "near_means_within_angstrom": 0.35}}, "in_the_top_angstrom_of_a_cell_of_the_bare_face": "1 Si and 1 Ru", "area_angstrom2": 117.2, "film_principal_strains": [0.0343, -0.0499], "angle_as_laid_between_film_shortest_in_plane_bond_and_face_shortest_repeat_degrees": 7.6, "k_mesh": [4, 2, 1], "crystals": ["RuSi is indexed in Pm-3m, with a = 2.908 Å, as DFT relaxed it. It started from the Materials Project's entry mp-381, which PET-MAD relaxed first."], "structure_relaxed_by_PET_MAD": {"cell_angstrom": [[0.0, 7.123, 0.0], [-16.451, 0.0, 0.0], [0.0, 0.0, 32.056]], "elements": ["Ru", "Ru", "Ru", "Ru", "Ru", "Ru", "Ru", "Ru", "Si", "Si", "Si", "Si", "Si", "Si", "Si", "Si", "Ru", "Ru", "Ru", "Ru", "Ru", "Ru", "Ru", "Ru", "Si", "Si", "Si", "Si", "Si", "Si", "Si", "Si", "Ru", "Ru", "Ru", "Ru", "Ru", "Ru", "Ru", "Ru", "Si", "Si", "Si", "Si", "Si", "Si", "Si", "Si", "Ru", "Ru", "Ru", "Ru", "Ru", "Ru", "Ru", "Ru", "Si", "Si", "Si", "Si", "Si", "Si", "Si", "Si", "Ru", "Ru", "Ru", "Ru", "Ru", "Ru", "Ru", "Ru", "Si", "Si", "Si", "Si", "Si", "Si", "Si", "Si", "K", "K", "K", "K", "K", "K", "K", "K", "K", "K", "K", "K", "K", "K", "K", "K", "K", "K", "K", "K", "K", "K", "K", "K"], "positions_angstrom": [[-10.282, 5.936, 5.5], [-8.226, 2.374, 5.5], [-6.169, 5.936, 5.5], [-4.113, 2.374, 5.5], [-2.056, 5.936, 5.5], [-0.0, 2.374, 5.5], [-14.395, 5.936, 5.5], [-12.338, 2.374, 5.5], [-14.395, 3.562, 6.13], [-12.338, 7.123, 6.13], [-10.282, 3.562, 6.13], [-8.226, 7.123, 6.13], [-6.169, 3.562, 6.13], [-4.113, 7.123, 6.13], [-2.056, 3.562, 6.13], [-0.0, 7.123, 6.13], [-12.338, 4.749, 7.111], [-10.282, 1.187, 7.111], [-8.225, 4.749, 7.111], [-6.169, 1.187, 7.111], [-4.113, 4.749, 7.111], [-2.056, 1.187, 7.111], [-0.0, 4.749, 7.111], [-14.394, 1.187, 7.111], [-10.282, 5.936, 7.823], [-8.225, 2.374, 7.823], [-6.169, 5.936, 7.823], [-4.113, 2.374, 7.823], [-2.056, 5.936, 7.823], [0.0, 2.374, 7.823], [-14.394, 5.936, 7.823], [-12.338, 2.374, 7.823], [-14.394, 3.562, 8.686], [-12.338, 0.0, 8.686], [-10.282, 3.562, 8.686], [-8.225, 0.0, 8.686], [-6.169, 3.562, 8.686], [-4.113, 0.0, 8.686], [-2.056, 3.562, 8.686], [0.0, 0.0, 8.686], [-12.338, 4.752, 9.518], [-10.283, 1.192, 9.52], [-8.228, 4.753, 9.52], [-6.174, 1.19, 9.518], [-4.115, 4.748, 9.511], [-2.058, 1.181, 9.502], [-0.001, 4.742, 9.502], [-14.396, 1.186, 9.511], [-10.283, 5.942, 10.342], [-8.226, 2.38, 10.342], [-6.168, 5.939, 10.339], [-4.114, 2.372, 10.322], [-2.057, 5.923, 10.312], [-0.001, 2.361, 10.313], [-14.394, 5.934, 10.322], [-12.341, 2.378, 10.339], [-14.389, 3.553, 11.308], [-12.343, 0.009, 11.322], [-10.284, 3.577, 11.331], [-8.227, 0.015, 11.331], [-6.169, 3.571, 11.323], [-4.123, -0.009, 11.309], [-2.06, 3.538, 11.308], [-16.452, -0.023, 11.308], [-12.349, 4.76, 11.991], [-10.292, 1.205, 11.995], [-8.223, 4.767, 11.995], [-6.165, 1.199, 11.991], [-4.103, 4.743, 11.977], [-2.065, 1.152, 11.955], [-16.449, 4.713, 11.954], [-14.412, 1.181, 11.977], [-10.296, 5.958, 12.762], [-8.22, 2.396, 12.762], [-6.128, 5.956, 12.761], [-4.065, 2.378, 12.734], [-2.001, 5.878, 12.728], [-16.513, 2.316, 12.73], [-14.451, 5.94, 12.735], [-12.388, 2.395, 12.762], [-20.042, 7.229, 15.102], [-22.419, 10.725, 15.051], [-24.614, 7.142, 15.056], [-26.802, 10.704, 15.058], [-28.999, 7.162, 15.052], [-14.918, 10.785, 15.098], [-16.06, 7.229, 18.696], [-18.948, 10.785, 18.72], [-21.76, 7.208, 19.184], [-24.411, 10.766, 19.112], [-27.052, 7.207, 19.115], [-29.701, 10.77, 19.188], [-18.89, 7.096, 22.807], [-21.631, 10.658, 22.807], [-24.373, 7.096, 22.807], [-27.115, 10.658, 22.807], [-29.857, 7.096, 22.807], [-16.148, 10.658, 22.807], [-16.148, 7.096, 26.556], [-18.89, 10.658, 26.556], [-21.631, 7.096, 26.556], [-24.373, 10.658, 26.556], [-27.115, 7.096, 26.556], [-29.857, 10.658, 26.556]]}, "structure_relaxed_by_DFT": {"cell_angstrom": [[0.0, 7.123, 0.0], [-16.451, 0.0, 0.0], [0.0, 0.0, 32.056]], "elements": ["Ru", "Ru", "Ru", "Ru", "Ru", "Ru", "Ru", "Ru", "Si", "Si", "Si", "Si", "Si", "Si", "Si", "Si", "Ru", "Ru", "Ru", "Ru", "Ru", "Ru", "Ru", "Ru", "Si", "Si", "Si", "Si", "Si", "Si", "Si", "Si", "Ru", "Ru", "Ru", "Ru", "Ru", "Ru", "Ru", "Ru", "Si", "Si", "Si", "Si", "Si", "Si", "Si", "Si", "Ru", "Ru", "Ru", "Ru", "Ru", "Ru", "Ru", "Ru", "Si", "Si", "Si", "Si", "Si", "Si", "Si", "Si", "Ru", "Ru", "Ru", "Ru", "Ru", "Ru", "Ru", "Ru", "Si", "Si", "Si", "Si", "Si", "Si", "Si", "Si", "K", "K", "K", "K", "K", "K", "K", "K", "K", "K", "K", "K", "K", "K", "K", "K", "K", "K", "K", "K", "K", "K", "K", "K"], "positions_angstrom": [[-10.282, 5.936, 5.5], [-8.226, 2.374, 5.5], [-6.169, 5.936, 5.5], [-4.113, 2.374, 5.5], [-2.056, 5.936, 5.5], [-0.0, 2.374, 5.5], [-14.395, 5.936, 5.5], [-12.338, 2.374, 5.5], [-14.395, 3.562, 6.13], [-12.338, 7.123, 6.13], [-10.282, 3.562, 6.13], [-8.226, 7.123, 6.13], [-6.169, 3.562, 6.13], [-4.113, 7.123, 6.13], [-2.056, 3.562, 6.13], [-0.0, 7.123, 6.13], [-12.338, 4.749, 7.111], [-10.282, 1.187, 7.111], [-8.225, 4.749, 7.111], [-6.169, 1.187, 7.111], [-4.113, 4.749, 7.111], [-2.056, 1.187, 7.111], [-0.0, 4.749, 7.111], [-14.394, 1.187, 7.111], [-10.282, 5.936, 7.823], [-8.225, 2.374, 7.823], [-6.169, 5.936, 7.823], [-4.113, 2.374, 7.823], [-2.056, 5.936, 7.823], [0.0, 2.374, 7.823], [-14.394, 5.936, 7.823], [-12.338, 2.374, 7.823], [-14.394, 3.562, 8.686], [-12.338, 0.0, 8.686], [-10.282, 3.562, 8.686], [-8.225, 0.0, 8.686], [-6.169, 3.562, 8.686], [-4.113, 0.0, 8.686], [-2.056, 3.562, 8.686], [0.0, 0.0, 8.686], [-12.336, 4.753, 9.493], [-10.281, 1.193, 9.494], [-8.226, 4.754, 9.494], [-6.17, 1.192, 9.493], [-4.111, 4.748, 9.487], [-2.055, 1.18, 9.48], [-0.0, 4.742, 9.48], [-14.396, 1.187, 9.487], [-10.281, 5.946, 10.349], [-8.225, 2.384, 10.349], [-6.17, 5.944, 10.346], [-4.118, 2.374, 10.33], [-2.056, 5.924, 10.319], [0.001, 2.363, 10.319], [-14.388, 5.935, 10.33], [-12.336, 2.382, 10.346], [-14.388, 3.556, 11.219], [-12.342, 0.011, 11.235], [-10.283, 3.58, 11.243], [-8.221, 0.019, 11.243], [-6.162, 3.572, 11.235], [-4.117, -0.006, 11.219], [-2.054, 3.542, 11.232], [-16.451, -0.019, 11.232], [-12.343, 4.767, 11.99], [-10.286, 1.21, 11.996], [-8.218, 4.772, 11.996], [-6.161, 1.205, 11.99], [-4.1, 4.749, 11.966], [-2.062, 1.152, 11.941], [-16.442, 4.714, 11.941], [-14.404, 1.188, 11.966], [-10.291, 5.965, 12.731], [-8.213, 2.403, 12.731], [-6.12, 5.963, 12.732], [-4.046, 2.39, 12.712], [-1.99, 5.877, 12.71], [-16.515, 2.315, 12.709], [-14.458, 5.952, 12.712], [-12.384, 2.401, 12.731], [-20.065, 7.227, 15.064], [-22.409, 10.722, 15.028], [-24.609, 7.139, 15.038], [-26.801, 10.701, 15.038], [-29.001, 7.161, 15.027], [-14.899, 10.791, 15.066], [-16.062, 7.209, 18.735], [-18.941, 10.769, 18.747], [-21.757, 7.197, 19.173], [-24.402, 10.756, 19.103], [-27.063, 7.194, 19.104], [-29.705, 10.759, 19.178], [-18.888, 7.103, 22.816], [-21.629, 10.664, 22.816], [-24.371, 7.103, 22.816], [-27.113, 10.664, 22.816], [-29.855, 7.103, 22.816], [-16.146, 10.664, 22.816], [-16.146, 7.103, 26.565], [-18.888, 10.664, 26.565], [-21.629, 7.103, 26.565], [-24.371, 10.664, 26.565], [-27.113, 7.103, 26.565], [-29.855, 10.664, 26.565]]}, "work_of_adhesion_is_capped": "The calculated work to part is larger than the metal's own work of cohesion, so the work of adhesion is the latter. The work to part is the interface's, and a margin of under about 0.1 J/m² doesn't settle which would break first.", "notes_on_the_results": {"warnings": ["The first layer's atoms have moved sideways against one another by 0.9 Å in rms, so that layer has turned or rearranged under the rest of the film, and the results are for that structure. In PET-MAD this placing takes 1.13 J/m² to part, against a median of 1.13 for all 16."]}, "run_times": ["search of a film's placings with PET-MAD (104 atoms): 55 s on 16 vCPUs (Intel Xeon).", "r²SCAN+rVV10 relaxation of a slab, 5 runs (24 to 104 atoms): 41 to 281 s each on 16 vCPUs (AMD EPYC, Intel Xeon)."]}